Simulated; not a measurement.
{"material": "amorphous SiO₂/largely crystalline HfO₂ with an oxide layer of 75% Dy and 25% Ge", "family": "dipole layers between amorphous silica and largely crystalline hafnia", "design": {"dopant": "Ge", "codopant": "Dy", "share": 75}, "added_cations_1e14_per_cm2": {"Dy": 5.44, "Ge": 1.81}, "method": "Learned potentials made this structure. NEP89 quenched the two films, and PET-MAD relaxed them, and then, with every mass set to 25 u, melted the middle of the stack at 5000 K, held it at 3200 K for 4.5 ps, cooled it to 1400 K in 9 ps and then to 100 K, and relaxed it. r²SCAN in our DFT code at 500 eV (PAW, Γ point, dipole correction) then relaxed it for up to 12 steps, towards 0.12 eV/Å. Atoms tagged 0 stayed where the potentials put them, and those tagged 2 moved as one body. The undoped stacks' and crystalline oxides' values were calculated beforehand in our DFT code, with the same PAW files. A threshold shift is the vacuum step of a blank, which is the same stack with a layer of HfO₂, less this stack's. The learned potential is poor for open 4f shells, so it melted Y in place of Dy, and only the DFT relaxation tells the two apart. There Dy is trivalent, with its 4f electrons held in the core, so their levels are left out of the gap.", "check_against_measurements": "This method missed its check: for six elements, differences between mean shifts were 0.32 V off, where 0.25 was allowed and predicting no change gives 0.44. That supports a large change's direction, and not its size. The other quantities are unchecked. Measured with Dy alone, in other stacks: about −0.25 V from a 1 nm cap, of which an unknown share reached the interface (Van Elshocht et al., Journal of Vacuum Science and Technology B 27, 209, 2009). No measured shift was compared for Ge.", "limits": "There is no silicon channel, gate metal or fixed charge, and the layer was put at the interface by hand. The potentials have no explicit long-range electrostatics. PET-MAD's energies favour large dipoles more than r²SCAN's do, so it probably exaggerates differences between layers. The slab's free faces can set its gap. The melt's height is fixed by an assumed volume for each oxide, which the added thickness mostly repeats.", "note": "This is one small glass. Its step scatters from glass to glass by 0.6 to 1.2 V, depending on the layer, so only the mean of many is a prediction. A state's shares are as our DFT code divides it among the atoms, and another division would give other shares.", "caution": "Some of these results are doubtful; see the notes after them.", "zero_of_the_shifts": "The blank only adds HfO₂ to HfO₂, which should shift nothing, yet its vacuum step lies 0.26 ± 0.05 V from that of the stack with no layer, for an unknown cause. So the zero of these shifts is unsure by about that much, and those from the blank were mostly more negative than the measured ones.", "threshold_shift_of_all_cells_V": {"mean": -0.312, "standard_error": 0.073, "cells": 125, "mean_from_the_stack_with_no_layer": -0.043}, "r2SCAN": {"vacuum_step_hafnia_less_silica_eV": -0.145, "slab_gap_eV": 4.26, "highest_filled_state_shares": {"O": 0.95, "Si": 0.0, "Hf": 0.04, "Ge": 0.0, "Dy": 0.0}, "lowest_empty_state_shares": {"O": 0.66, "Si": 0.13, "Hf": 0.06, "Ge": 0.04, "Dy": 0.11}, "threshold_shift_V": -0.309, "largest_force_left_eV_per_angstrom": 0.109, "dopants": {"Dy": {"effective_coordination_number": 4.92, "oxygen_bond_angstrom": 2.254, "share_of_its_oxygens_on_Si": 0.59, "share_of_its_oxygens_on_Hf": 0.37}, "Ge": {"effective_coordination_number": 4.08, "oxygen_bond_angstrom": 1.787, "share_of_its_oxygens_on_Si": 0.25, "share_of_its_oxygens_on_Hf": 0.25}}, "Si_O_Si_bridges": 40, "oxygens_on_one_Si": 16, "O_O_bonds": 0}, "structure_from_the_learned_potentials": {"cell_angstrom": [10.5, 10.5, 30.0], "elements": "O O Si Si Si O O O Si O O Si O O Si O Si O Si Si O O O O O Si O Si O O O O Si O Si Si O O Si O O O O Si O O O O O O Si O O Si O O O O O O Si O Si O Si Si O O O Si Si O O O O O O O Hf O O Hf O Hf O Hf Hf O Hf O Hf Hf O O Hf O O O Hf O O O O O O Hf O O Hf O O Hf O O Hf O Hf O Hf O Hf Hf Hf O Hf O Hf O O O Hf O O O O O O O O O Hf O O Hf O O O O Ge O O Dy Dy Dy Dy O O O O Ge Dy O Dy O O", "tags": "111000111001100110111010000111100000001000100111101011110011111010111000221111211121221112211211222122211221112111112111122122111212121122111112111111111111111111111", "positions_angstrom": [[7.942, 4.757, 11.651], [9.892, 0.526, 11.028], [1.963, 8.458, 13.227], [5.177, 0.056, 7.166], [10.236, 8.836, 7.552], [8.065, 0.122, 8.866], [3.94, 2.95, 13.859], [5.597, 9.289, 11.011], [0.827, 6.462, 11.369], [1.141, 4.42, 7.946], [4.697, 5.555, 5.986], [6.329, 4.354, 11.86], [0.386, 1.943, 12.958], [2.021, 5.082, 5.581], [1.091, 3.98, 6.38], [3.3, 9.529, 9.691], [7.113, 0.13, 14.134], [6.965, 6.523, 7.129], [9.13, 10.079, 9.978], [4.839, 5.715, 9.473], [1.027, 6.138, 9.798], [5.476, 10.496, 8.729], [8.034, 6.632, 9.572], [4.266, 1.364, 6.767], [8.49, 2.088, 7.137], [3.159, 6.142, 6.112], [2.283, 10.496, 5.796], [4.585, 8.827, 17.515], [1.706, 7.743, 11.769], [4.028, 1.593, 10.241], [4.954, 7.41, 9.296], [9.384, 10.019, 6.756], [2.674, 8.983, 6.31], [4.204, 9.258, 6.887], [2.622, 1.268, 6.78], [8.585, 3.684, 6.793], [8.774, 4.814, 7.973], [2.877, 6.382, 7.699], [2.848, 0.631, 9.793], [6.706, 0.15, 6.56], [2.934, 7.616, 5.428], [1.292, 8.655, 7.141], [1.914, 0.699, 11.124], [8.154, 0.487, 7.288], [1.854, 2.555, 6.201], [8.249, 9.153, 10.948], [3.344, 5.085, 9.692], [7.413, 4.647, 17.361], [5.548, 5.329, 10.858], [9.471, 7.399, 7.36], [4.648, 4.309, 14.428], [7.084, 4.106, 6.202], [7.082, 7.152, 11.945], [0.637, 0.603, 12.123], [8.024, 1.179, 13.379], [5.576, 0.689, 14.216], [10.009, 3.853, 5.947], [5.543, 4.683, 8.35], [7.726, 10.053, 15.483], [0.998, 9.817, 13.108], [6.944, 8.759, 11.733], [1.429, 4.832, 15.517], [4.85, 9.093, 9.554], [2.164, 1.002, 8.339], [8.255, 6.306, 11.145], [2.068, 5.464, 8.762], [8.943, 3.424, 15.529], [5.84, 4.78, 13.364], [6.239, 2.787, 11.744], [8.352, 6.4, 7.992], [6.032, 5.204, 6.876], [10.206, 9.215, 9.133], [9.357, 3.379, 22.928], [1.851, 10.24, 22.309], [9.96, 1.765, 21.022], [5.091, 8.104, 18.911], [8.203, 8.676, 18.102], [1.314, 7.349, 14.373], [3.294, 8.64, 22.757], [0.098, 8.882, 16.721], [7.661, 4.5, 21.146], [8.971, 10.367, 16.984], [9.935, 8.723, 24.572], [5.794, 3.705, 21.355], [1.882, 1.645, 24.234], [3.062, 1.603, 22.571], [6.335, 1.069, 18.87], [4.905, 5.672, 21.734], [9.9, 7.413, 17.878], [4.111, 3.422, 22.724], [8.668, 1.46, 22.723], [3.216, 1.925, 19.058], [2.111, 1.884, 20.834], [6.792, 4.796, 23.468], [5.866, 10.469, 21.801], [7.841, 1.26, 17.736], [9.748, 7.073, 22.686], [7.194, 7.786, 24.499], [5.919, 6.66, 23.547], [9.828, 3.511, 18.791], [9.862, 10.214, 22.432], [1.486, 3.595, 22.434], [1.962, 8.691, 24.388], [6.765, 1.967, 22.032], [6.825, 9.212, 13.273], [0.608, 6.966, 24.147], [1.705, 6.855, 22.449], [1.783, 3.246, 18.695], [7.092, 7.784, 19.644], [2.395, 5.257, 20.657], [1.874, 5.07, 24.457], [0.927, 6.808, 20.565], [10.201, 5.149, 20.953], [4.92, 2.283, 17.889], [0.563, 0.028, 20.522], [1.176, 6.718, 18.532], [8.701, 5.283, 22.688], [0.092, 8.587, 20.284], [5.486, 4.299, 17.944], [5.186, 3.772, 15.881], [1.44, 10.321, 17.396], [3.005, 5.216, 22.748], [0.494, 3.428, 24.128], [2.936, 8.83, 17.271], [8.364, 8.583, 23.094], [9.877, 1.463, 24.416], [0.689, 3.426, 20.426], [8.727, 6.564, 19.343], [6.852, 9.914, 20.111], [7.361, 10.376, 23.092], [4.097, 6.251, 19.876], [9.898, 5.254, 24.469], [2.286, 0.086, 19.224], [5.378, 8.431, 22.31], [7.489, 7.283, 21.744], [3.083, 7.837, 20.807], [3.923, 6.806, 23.809], [4.289, 0.064, 22.995], [2.614, 1.432, 16.949], [4.756, 1.223, 20.484], [8.264, 4.578, 19.237], [4.426, 3.935, 19.792], [3.954, 5.749, 14.679], [0.669, 10.313, 24.022], [7.184, 6.235, 15.177], [5.191, 10.346, 17.506], [9.66, 5.884, 16.71], [6.181, 5.896, 19.346], [0.696, 5.653, 14.143], [0.041, 1.035, 16.317], [6.752, 3.069, 19.41], [5.583, 7.306, 14.312], [2.74, 6.665, 16.358], [0.363, 3.153, 16.836], [4.48, 1.601, 15.854], [10.331, 0.172, 18.673], [3.929, 5.646, 17.871], [9.49, 5.315, 14.036], [1.174, 5.274, 12.451], [8.38, 5.131, 15.738], [9.106, 2.996, 13.341], [3.493, 8.646, 13.62], [4.632, 1.538, 12.255], [9.734, 6.751, 11.542], [4.953, 7.896, 16.244]]}, "structure_after_r2SCAN": {"cell_angstrom": [10.5, 10.5, 30.0], "elements": "O O Si Si Si O O O Si O O Si O O Si O Si O Si Si O O O O O Si O Si O O O O Si O Si Si O O Si O O O O Si O O O O O O Si O O Si O O O O O O Si O Si O Si Si O O O Si Si O O O O O O O Hf O O Hf O Hf O Hf Hf O Hf O Hf Hf O O Hf O O O Hf O O O O O O Hf O O Hf O O Hf O O Hf O Hf O Hf O Hf Hf Hf O Hf O Hf O O O Hf O O O O O O O O O Hf O O Hf O O O O Ge O O Dy Dy Dy Dy O O O O Ge Dy O Dy O O", "tags": "111000111001100110111010000111100000001000100111101011110011111010111000221111211121221112211211222122211221112111112111122122111212121122111112111111111111111111111", "positions_angstrom": [[7.826, 4.921, 11.714], [10.038, 0.766, 10.772], [1.835, 8.75, 13.104], [5.177, 0.056, 7.166], [10.236, 8.836, 7.552], [8.065, 0.122, 8.866], [3.64, 3.478, 13.865], [5.66, 9.215, 10.922], [0.83, 6.628, 11.32], [1.141, 4.42, 7.946], [4.697, 5.555, 5.986], [6.166, 4.656, 11.883], [0.287, 2.219, 12.834], [2.021, 5.082, 5.581], [1.091, 3.98, 6.38], [3.303, 9.636, 9.775], [6.856, 0.618, 13.95], [6.965, 6.523, 7.129], [9.192, 10.182, 9.952], [4.814, 5.805, 9.401], [1.064, 6.199, 9.779], [5.476, 10.496, 8.729], [8.008, 6.688, 9.56], [4.266, 1.364, 6.767], [8.49, 2.088, 7.137], [3.159, 6.142, 6.112], [2.283, 10.496, 5.796], [4.364, 9.448, 17.4], [1.624, 7.98, 11.666], [4.113, 1.73, 10.099], [4.854, 7.481, 9.133], [9.384, 10.019, 6.756], [2.674, 8.983, 6.31], [4.204, 9.258, 6.887], [2.622, 1.268, 6.78], [8.585, 3.684, 6.793], [8.774, 4.814, 7.973], [2.877, 6.382, 7.699], [2.918, 0.752, 9.784], [6.706, 0.15, 6.56], [2.934, 7.616, 5.428], [1.292, 8.655, 7.141], [2.043, 1.042, 11.172], [8.154, 0.487, 7.288], [1.854, 2.555, 6.201], [8.365, 9.423, 11.09], [3.357, 5.082, 9.677], [7.196, 5.249, 17.253], [5.562, 5.68, 10.803], [9.471, 7.399, 7.36], [4.41, 4.822, 14.381], [7.084, 4.106, 6.202], [7.201, 7.388, 12.018], [0.623, 0.904, 12.002], [7.804, 1.634, 13.178], [5.3, 1.147, 14.012], [10.009, 3.853, 5.947], [5.543, 4.683, 8.35], [7.43, 10.701, 15.375], [0.885, 10.097, 12.959], [7.005, 8.971, 11.748], [1.271, 5.293, 15.517], [4.827, 9.122, 9.54], [2.164, 1.002, 8.339], [8.227, 6.446, 11.163], [2.068, 5.464, 8.762], [8.697, 3.896, 15.465], [5.62, 5.197, 13.318], [5.855, 3.137, 11.715], [8.352, 6.4, 7.992], [6.032, 5.204, 6.876], [10.206, 9.215, 9.133], [9.105, 4.067, 22.814], [1.599, 10.927, 22.196], [9.722, 2.464, 20.911], [4.854, 8.747, 18.804], [7.971, 9.297, 17.94], [1.132, 7.736, 14.269], [3.042, 9.328, 22.644], [-0.15, 9.502, 16.58], [7.41, 5.186, 21.036], [8.72, 10.988, 16.852], [9.683, 9.411, 24.459], [5.557, 4.383, 21.272], [1.63, 2.332, 24.121], [2.81, 2.291, 22.458], [6.11, 1.729, 18.786], [4.663, 6.368, 21.622], [9.628, 7.98, 17.655], [3.859, 4.109, 22.61], [8.416, 2.148, 22.61], [2.97, 2.525, 18.951], [1.862, 2.556, 20.716], [6.54, 5.483, 23.355], [5.614, 11.13, 21.697], [7.595, 1.871, 17.629], [9.496, 7.761, 22.573], [6.942, 8.474, 24.386], [5.667, 7.347, 23.434], [9.611, 4.186, 18.699], [9.61, 10.902, 22.319], [1.234, 4.283, 22.321], [1.71, 9.379, 24.274], [6.512, 2.638, 21.9], [6.696, 9.611, 13.198], [0.356, 7.654, 24.034], [1.453, 7.543, 22.336], [1.575, 3.88, 18.579], [6.88, 8.441, 19.509], [2.143, 5.934, 20.526], [1.622, 5.758, 24.344], [0.665, 7.508, 20.445], [9.958, 5.832, 20.85], [4.679, 2.902, 17.814], [0.306, 0.725, 20.416], [0.901, 7.412, 18.39], [8.449, 5.971, 22.575], [-0.138, 9.289, 20.268], [5.256, 4.922, 17.859], [4.986, 4.306, 15.818], [1.195, 10.915, 17.285], [2.753, 5.904, 22.635], [0.242, 4.116, 24.015], [2.718, 9.442, 17.144], [8.112, 9.27, 22.981], [9.625, 2.15, 24.302], [0.481, 4.132, 20.312], [8.526, 7.22, 19.203], [6.618, 10.567, 20.001], [7.109, 11.064, 22.978], [3.865, 6.911, 19.774], [9.646, 5.941, 24.355], [2.028, 0.708, 19.119], [5.126, 9.119, 22.197], [7.247, 7.981, 21.612], [2.843, 8.499, 20.689], [3.671, 7.494, 23.696], [4.037, 0.751, 22.882], [2.395, 2.014, 16.835], [4.493, 1.861, 20.372], [8.032, 5.231, 19.147], [4.218, 4.621, 19.707], [3.747, 6.274, 14.624], [0.417, 11.0, 23.908], [7.002, 6.73, 15.015], [4.962, 10.969, 17.387], [9.461, 6.419, 16.523], [5.979, 6.556, 19.206], [0.563, 6.023, 14.094], [-0.193, 1.627, 16.164], [6.522, 3.719, 19.307], [5.348, 7.829, 14.249], [2.511, 7.253, 16.29], [0.16, 3.718, 16.797], [4.294, 2.147, 15.788], [10.086, 0.817, 18.542], [3.703, 6.269, 17.768], [9.375, 5.695, 13.912], [1.196, 5.529, 12.477], [8.149, 5.608, 15.63], [9.042, 3.345, 13.334], [3.352, 8.97, 13.514], [4.173, 2.025, 12.23], [9.736, 6.859, 11.438], [4.747, 8.488, 16.154]]}, "notes_on_the_results": {"known_limit": "Where our DFT code holds a lanthanide's 4f shell in the core, it uses pslibrary's PAW files with an added f projector. That projector was set by agreement with VASP, so a repeat in VASP isn't wholly independent. "}, "run_times": ["melt and quench of 2 cells with the learned potential PET-MAD, 64 runs (165 atoms): 2,456 to 5,057 s each on 4 vCPUs (AMD EPYC, Intel Xeon).", "r²SCAN relaxation in our DFT code, 128 runs (165 atoms): 150 to 1,393 s each on 16 vCPUs (AMD EPYC, Intel Xeon).", "HSE06 single point in our DFT code, 3 runs (165 atoms): 461 to 1,679 s each on 16 vCPUs (AMD EPYC, Intel Xeon)."]}